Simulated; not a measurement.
{"formula": "LaHfF7", "space_group": "P2_1", "property": "Raman spectrum", "method": {"name": "harmonic modes at Γ, from force constants, Born charges and Raman tensors by perturbation theory in r²SCAN, with Placzek's formula for a powder's areas at 532 nm and 300 K, off resonance", "program": "The DFT code, with our own scripts for the modes, their symmetries and their areas", "known_error": "In our tests on 40 insulators, half of 110 measured Raman lines were met within 1.4%, and nine in ten within 7%; the line of largest area was the one that is measured strongest in 8 of 10 crystals (whose spectra we took from memory), and no efficiency was set against a measured one."}, "notes": ["Strongest means of largest area. Widths aren't calculated, and a narrow line may stand taller.", "Only a few kinds of bond are examined in naming a mode's motion, so it may also stretch others.", "Polar modes are given at their transverse frequencies, with only the Raman area that is scattered within about 15 cm⁻¹ of those. Their longitudinal and oblique waves scatter at other frequencies, and are left out of the lines, the total and the shares.", "Stability away from Γ wasn't calculated.", "The values leave out spin–orbit coupling.", "The remaining notes are on the crystal's structure and ground state.", "The gap of a halide in r²SCAN is typically 25 to 35% too narrow, by our tests."], "caution": "Some of these results are doubtful; see the notes after them.", "structure": {"cell": {"a": 6.344, "b": 5.887, "c": 8.525, "beta": 102.42}, "sites": [["La", "2a", 0.159, 0, 0.1879], ["Hf", "2a", 0.3097, 0.0101, 0.7233], ["F", "2a", 0.0704, 0.7851, 0.7126], ["F", "2a", 0.063, 0.6757, 0.0294], ["F", "2a", 0.1035, 0.2719, 0.7071], ["F", "2a", 0.2638, 0.0006, 0.4841], ["F", "2a", 0.3539, 0.0195, 0.9629], ["F", "2a", 0.4584, 0.7428, 0.2702], ["F", "2a", 0.459, 0.2719, 0.257]], "relaxed_in": "r²SCAN", "starting_structure": "a calculated one from the Materials Project"}, "values": {"lines_allowed_by_symmetry": 51, "strongest_line_cm-1": 632, "strongest_line_percent_of_area": 21, "strongest_line_efficiency_1e-9_per_cm_per_sr": 11, "total_efficiency_1e-9_per_cm_per_sr": 52, "lines": [{"frequency_cm-1": 34, "symmetry": "A", "area_percent_of_strongest": null, "kinetic_energy_and_motion": "F 94%; turns HfF₆ groups"}, {"frequency_cm-1": 37, "symmetry": "B", "area_percent_of_strongest": null, "kinetic_energy_and_motion": "F 95%; turns HfF₆ groups"}, {"frequency_cm-1": 50, "symmetry": "A", "area_percent_of_strongest": 8, "kinetic_energy_and_motion": "Hf 46%, F 30%, La 25%; shifts HfF₆ groups"}, {"frequency_cm-1": 57, "symmetry": "B", "area_percent_of_strongest": "<1", "kinetic_energy_and_motion": "Hf 45%, F 45%; shifts HfF₆ groups"}, {"frequency_cm-1": 70, "symmetry": "A", "area_percent_of_strongest": 21, "kinetic_energy_and_motion": "F 69%, La 22%"}, {"frequency_cm-1": 70, "symmetry": "B", "area_percent_of_strongest": "<1", "kinetic_energy_and_motion": "F 96%; turns HfF₆ groups"}, {"frequency_cm-1": 89, "symmetry": "A", "area_percent_of_strongest": 7, "kinetic_energy_and_motion": "F 47%, Hf 41%"}, {"frequency_cm-1": 101, "symmetry": "A", "area_percent_of_strongest": 8, "kinetic_energy_and_motion": "F 82%"}, {"frequency_cm-1": 114, "symmetry": "A", "area_percent_of_strongest": 4, "kinetic_energy_and_motion": "F 86%; bends HfF₆ groups"}, {"frequency_cm-1": 120, "symmetry": "B", "area_percent_of_strongest": 3, "kinetic_energy_and_motion": "F 80%"}, {"frequency_cm-1": 125, "symmetry": "B", "area_percent_of_strongest": 4, "kinetic_energy_and_motion": "F 65%, La 28%; bends HfF₆ groups"}, {"frequency_cm-1": 128, "symmetry": "A", "area_percent_of_strongest": 8, "kinetic_energy_and_motion": "F 94%"}, {"frequency_cm-1": 129, "symmetry": "A", "area_percent_of_strongest": 7, "kinetic_energy_and_motion": "F 70%, La 23%"}, {"frequency_cm-1": 129, "symmetry": "B", "area_percent_of_strongest": 3, "kinetic_energy_and_motion": "F 82%; bends HfF₆ groups"}, {"frequency_cm-1": 138, "symmetry": "A", "area_percent_of_strongest": 6, "kinetic_energy_and_motion": "F 76%, La 21%"}, {"frequency_cm-1": 140, "symmetry": "B", "area_percent_of_strongest": 2, "kinetic_energy_and_motion": "F 49%, La 30%, Hf 21%"}, {"frequency_cm-1": 141, "symmetry": "A", "area_percent_of_strongest": 3, "kinetic_energy_and_motion": "F 60%, La 36%"}, {"frequency_cm-1": 147, "symmetry": "B", "area_percent_of_strongest": 2, "kinetic_energy_and_motion": "F 87%; turns HfF₆ groups"}, {"frequency_cm-1": 149, "symmetry": "B", "area_percent_of_strongest": 1, "kinetic_energy_and_motion": "F 77%; bends HfF₆ groups"}, {"frequency_cm-1": 152, "symmetry": "A", "area_percent_of_strongest": 6, "kinetic_energy_and_motion": "F 72%, Hf 21%; bends HfF₆ groups"}, {"frequency_cm-1": 158, "symmetry": "B", "area_percent_of_strongest": 4, "kinetic_energy_and_motion": "F 67%, La 33%"}, {"frequency_cm-1": 170, "symmetry": "A", "area_percent_of_strongest": 9, "kinetic_energy_and_motion": "F 85%; bends HfF₆ groups"}, {"frequency_cm-1": 178, "symmetry": "B", "area_percent_of_strongest": 3, "kinetic_energy_and_motion": "F 80%, La 20%; bends HfF₆ groups"}, {"frequency_cm-1": 186, "symmetry": "A", "area_percent_of_strongest": 16, "kinetic_energy_and_motion": "F 78%, La 22%"}, {"frequency_cm-1": 192, "symmetry": "B", "area_percent_of_strongest": 8, "kinetic_energy_and_motion": "F 88%"}, {"frequency_cm-1": 201, "symmetry": "A", "area_percent_of_strongest": 7, "kinetic_energy_and_motion": "F 59%, Hf 29%; bends HfF₆ groups"}, {"frequency_cm-1": 206, "symmetry": "B", "area_percent_of_strongest": 3, "kinetic_energy_and_motion": "F 68%, Hf 25%; bends HfF₆ groups"}, {"frequency_cm-1": 220, "symmetry": "B", "area_percent_of_strongest": 4, "kinetic_energy_and_motion": "F 63%, Hf 20%, La 17%; bends HfF₆ groups"}, {"frequency_cm-1": 223, "symmetry": "A", "area_percent_of_strongest": 17, "kinetic_energy_and_motion": "F 97%; bends HfF₆ groups"}, {"frequency_cm-1": 226, "symmetry": "B", "area_percent_of_strongest": 7, "kinetic_energy_and_motion": "F 59%, La 26%; bends HfF₆ groups"}, {"frequency_cm-1": 235, "symmetry": "A", "area_percent_of_strongest": 3, "kinetic_energy_and_motion": "F 67%, La 23%; bends HfF₆ groups"}, {"frequency_cm-1": 245, "symmetry": "B", "area_percent_of_strongest": "<1", "kinetic_energy_and_motion": "F 95%; bends HfF₆ groups"}, {"frequency_cm-1": 248, "symmetry": "A", "area_percent_of_strongest": 17, "kinetic_energy_and_motion": "F 88%; bends HfF₆ groups"}, {"frequency_cm-1": 254, "symmetry": "B", "area_percent_of_strongest": 27, "kinetic_energy_and_motion": "F 91%; bends HfF₆ groups"}, {"frequency_cm-1": 262, "symmetry": "A", "area_percent_of_strongest": 49, "kinetic_energy_and_motion": "F 99%; bends HfF₆ groups"}, {"frequency_cm-1": 268, "symmetry": "B", "area_percent_of_strongest": 1, "kinetic_energy_and_motion": "F 99%; bends HfF₆ groups"}, {"frequency_cm-1": 273, "symmetry": "A", "area_percent_of_strongest": 3, "kinetic_energy_and_motion": "F 65%, La 24%; bends HfF₆ groups"}, {"frequency_cm-1": 341, "symmetry": "A", "area_percent_of_strongest": 9, "kinetic_energy_and_motion": "F 95%; stretches La–F"}, {"frequency_cm-1": 397, "symmetry": "B", "area_percent_of_strongest": "<1", "kinetic_energy_and_motion": "F 96%; stretches La–F"}, {"frequency_cm-1": 448, "symmetry": "A", "area_percent_of_strongest": 5, "kinetic_energy_and_motion": "F 88%; stretches Hf–F antisymmetrically"}, {"frequency_cm-1": 448, "symmetry": "B", "area_percent_of_strongest": 6, "kinetic_energy_and_motion": "F 87%; stretches Hf–F antisymmetrically"}, {"frequency_cm-1": 459, "symmetry": "B", "area_percent_of_strongest": 4, "kinetic_energy_and_motion": "F 88%; stretches Hf–F antisymmetrically"}, {"frequency_cm-1": 462, "symmetry": "A", "area_percent_of_strongest": 9, "kinetic_energy_and_motion": "F 86%; stretches Hf–F antisymmetrically"}, {"frequency_cm-1": 465, "symmetry": "B", "area_percent_of_strongest": 2, "kinetic_energy_and_motion": "F 87%; stretches Hf–F antisymmetrically"}, {"frequency_cm-1": 470, "symmetry": "A", "area_percent_of_strongest": 3, "kinetic_energy_and_motion": "F 85%; stretches Hf–F antisymmetrically"}, {"frequency_cm-1": 479, "symmetry": "A", "area_percent_of_strongest": 23, "kinetic_energy_and_motion": "F 99%; stretches Hf–F antisymmetrically"}, {"frequency_cm-1": 485, "symmetry": "B", "area_percent_of_strongest": 38, "kinetic_energy_and_motion": "F 100%; stretches Hf–F antisymmetrically"}, {"frequency_cm-1": 489, "symmetry": "A", "area_percent_of_strongest": 7, "kinetic_energy_and_motion": "F 100%; stretches Hf–F antisymmetrically"}, {"frequency_cm-1": 574, "symmetry": "B", "area_percent_of_strongest": "<1", "kinetic_energy_and_motion": "F 99%; stretches Hf–F antisymmetrically"}, {"frequency_cm-1": 617, "symmetry": "B", "area_percent_of_strongest": "<1", "kinetic_energy_and_motion": "F 100%; stretches Hf–F symmetrically"}, {"frequency_cm-1": 632, "symmetry": "A", "area_percent_of_strongest": 100, "kinetic_energy_and_motion": "F 100%; stretches Hf–F symmetrically"}], "optical_modes_by_where_symmetry_allows_them": {"Raman and infrared": "26A + 25B"}, "mean_electronic_permittivity": 2.19}, "ground_state": {"method": "r²SCAN", "program": "dft", "energy_above_hull_meV_per_atom": 27, "magnetic_order": "none"}, "notes_on_the_results": {"notes": ["Its lines under 50 cm⁻¹ aren't counted among the strongest, in the shares or in the efficiencies. They lie close to the laser's own line, and their areas go nearly as the inverse square of an unsure frequency. As calculated, and in percent of the strongest line above 50 cm⁻¹, those areas are under 1 at 34 and 1 at 37 cm⁻¹.", "In the vibration at 632 cm⁻¹, with the largest move of an atom taken as 0.1 Å, the first-order changes of length include +0.08 to +0.10 Å for Hf–F (2.00 to 2.01 Å long) and −0.10 to 0.00 Å for La–F (2.32 to 2.50 Å long, and changing most at 2.41).", "For the three strongest lines above 50 cm⁻¹, the sites with at least 15% of the kinetic energy are: F6 (21%), F4 (19%), F1 (16%), F7 (15%) and F3 (15%) in the A line at 632 cm⁻¹; F5 (35%) and F3 (21%) in the A line at 262 cm⁻¹; F7 (28%), F3 (28%), F6 (26%) and F1 (18%) in the B line at 485 cm⁻¹. An element's sites are numbered in the structure's order."]}, "run_times": {"this_property": ["r²SCAN DFPT Γ-point phonons, permittivity and Born charges with their ground state (18 atoms, 36 k-points, further k-points of its own for the field's response): 44 s on 16 vCPUs (AMD EPYC).", "r²SCAN DFPT Raman tensors and χ⁽²⁾ with their ground state (18 atoms, 18 k-points, further k-points of its own for the field's response): 90 s on 16 vCPUs (Intel Xeon).", "Together these used 36 vCPU-minutes."]}}